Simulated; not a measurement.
{"formula": "Mn7Si3O14", "space_group": "P2_1", "property": "magnetic ground state among collinear orders", "method": {"name": "r²SCAN+U (U = 1.7 eV on Mn)", "program": "dft", "known_error": "On oxides and halides with a U in our tests, it told rightly whether a magnet has a net moment or is an antiferromagnet in 158 of 184, missed measured ordered moments by 0.3 μB on average, and gave an order to 10 of 11 that really have none. Its competing phases and elements may have used any of our builds. Put on one zero, their energies agreed within 0.13 meV per atom in nine of ten, but about one magnetic run in fifty ended in another state."}, "notes": ["The moments are spins alone, and a site's is that within a sphere whose radius is about 0.4 of its atom's shortest bond.", "A label such as Mn1 counts that element's sites, in the structure's order.", "In our tests on oxides of divalent Mn or Ni, the gap in r²SCAN with a U was mostly too narrow, by up to 1.8 eV."], "caution": "Some of these results are doubtful; see the notes after them.", "structure": {"cell": {"a": 10.504, "b": 4.86, "c": 11.161, "beta": 105.03}, "sites": [["Mn", "2a", 0.0699, 0.0159, 0.1342], ["Mn", "2a", 0.0811, 0.4518, 0.4273], ["Mn", "2a", 0.1722, 0.4698, 0.6988], ["Mn", "2a", 0.2564, 0.4878, 0.991], ["Mn", "2a", 0.3299, 0.5, 0.2937], ["Mn", "2a", 0.4112, 0.5219, 0.5924], ["Mn", "2a", 0.4246, 0.9541, 0.8444], ["Si", "2a", 0.1134, 0.0528, 0.8435], ["Si", "2a", 0.2685, 0.0671, 0.4343], ["Si", "2a", 0.3833, 0.9121, 0.1399], ["O", "2a", 0.023, 0.1827, 0.7128], ["O", "2a", 0.0591, 0.6516, 0.5617], ["O", "2a", 0.0726, 0.2026, 0.9598], ["O", "2a", 0.1109, 0.7224, 0.8514], ["O", "2a", 0.1636, 0.2159, 0.312], ["O", "2a", 0.2202, 0.2298, 0.5434], ["O", "2a", 0.2375, 0.7787, 0.1393], ["O", "2a", 0.2553, 0.2026, 0.8433], ["O", "2a", 0.2714, 0.7374, 0.4317], ["O", "2a", 0.3208, 0.6837, 0.7189], ["O", "2a", 0.3795, 0.2454, 0.1443], ["O", "2a", 0.4128, 0.2023, 0.4367], ["O", "2a", 0.417, 0.7789, 0.0178], ["O", "2a", 0.4823, 0.7613, 0.2601]], "relaxed_in": "r²SCAN+U (U = 1.7 eV on Mn)", "starting_structure": "a calculated one from the Materials Project"}, "values": {"magnetic_order": "antiferromagnetic", "kind_of_order_is_decided_in_this_method": true, "net_moment_μB_per_formula_unit": 0.0, "site_moments_μB": {"Mn1": [4.18, -4.18], "Mn2": [3.33, -3.33], "Mn3": [3.35, -3.35], "Mn4": [4.24, -4.24], "Mn5": [4.22, -4.22], "Mn6": [4.12, -4.12], "Mn7": [4.08, -4.08], "O2": [0.03, -0.03], "O11": [0.06, -0.06]}, "list_of_orders": [{"order": "the ground state's order (spins opposed in none of the Mn2–Mn3 pairs at 2.93 Å, all of the Mn3–Mn6 pairs at 3.07 Å, all of the Mn3–Mn4 pairs at 3.17 Å, none of the Mn4–Mn5 pairs at 3.26 Å and none of the Mn5–Mn7 pairs at 3.34 Å)", "energy_meV_per_magnetic_atom": -13.0}, {"order": "spins opposed in none of the Mn2–Mn3 pairs at 2.93 Å, all of the Mn3–Mn6 pairs at 3.07 Å, all of the Mn3–Mn4 pairs at 3.17 Å, none of the Mn4–Mn5 pairs at 3.26 Å and all of the Mn5–Mn7 pairs at 3.34 Å", "energy_meV_per_magnetic_atom": -10.7}, {"order": "spins opposed in none of the Mn2–Mn3 pairs at 2.93 Å, none of the Mn3–Mn6 pairs at 3.07 Å, all of the Mn3–Mn4 pairs at 3.17 Å, none of the Mn4–Mn5 pairs at 3.26 Å and all of the Mn5–Mn7 pairs at 3.34 Å", "energy_meV_per_magnetic_atom": -10.6}, {"order": "spins opposed in all of the Mn2–Mn3 pairs at 2.93 Å, all of the Mn3–Mn6 pairs at 3.07 Å, all of the Mn3–Mn4 pairs at 3.17 Å, all of the Mn4–Mn5 pairs at 3.26 Å and none of the Mn5–Mn7 pairs at 3.34 Å", "energy_meV_per_magnetic_atom": -4.6}, {"order": "parallel spins", "energy_meV_per_magnetic_atom": 0}]}, "ground_state": {"method": "r²SCAN+U", "program": "dft", "energy_above_hull_meV_per_atom": 52}, "notes_on_the_results": {"notes": ["By their coarse meshes of k-points, the list's energies can be several meV off.", "Spins are parallel out to 2.93 Å, and opposed in all of the Mn3–Mn6 pairs at 3.05 Å and in all of the Mn3–Mn4 pairs at 3.15 Å.", "This is the lowest state found from 55 collinear starts. The list's distances and energies, per Mn, are from rougher runs with fewer k-points, on the structure relaxed from parallel spins. With the two compared states relaxed and with the full k-points, this state lies 14.5 meV per Mn below parallel spins. The list leaves out further states, from −10.6 up.", "The electrons with a U may settle in several states, and this is the lowest that a search found in this cell."]}}